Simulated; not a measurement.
{"formula": "Cs3PtO2", "space_group": "Pnnm", "property": "band gap and magnetic moments under pressure", "method": {"name": "r²SCAN+rVV10, from cells of slightly less and more volume with the shape and atoms relaxed, at 0 K", "program": "dft", "known_error": "In our tests of r²SCAN on nine mostly stiff crystals without moments, the gap's dE/d ln V was on average 1.0 eV from the measured one and its dE/dP 7 meV per GPa, though a soft crystal's error per GPa can be many times that, and those tests say nothing of a magnet's slopes."}, "notes": ["The slopes leave out spin–orbit coupling, which can change them.", "The remaining notes are on the crystal's structure and ground state.", "Without a U, the gap in r²SCAN+rVV10 of a compound with moments on an open d shell can be several times too narrow.", "The magnetic orders were compared without spin–orbit coupling, which is strong on Pt, and can change which is lowest.", "r²SCAN+rVV10 can choose the wrong magnetic order, or give one to a crystal that really has none."], "caution": "Some of these results are doubtful; see the notes after them.", "values": {"gap_slope_with_pressure_meV_per_GPa": -17.8, "gap_slope_with_log_volume_eV": 0.47, "least_direct_gap_slope_with_log_volume_eV": 0.29, "log_moment_slope_with_log_volume": 0.17, "hydrostatic_bulk_modulus_GPa": 26.3}, "structure": {"cell": {"a": 6.224, "b": 11.477, "c": 4.733}, "sites": [["Cs", "2a", 0, 0, 0], ["Cs", "4g", 0.4173, 0.2291, 0], ["Pt", "2c", 0, 0.5, 0], ["O", "4g", 0.2373, 0.609, 0]], "relaxed_in": "r²SCAN+rVV10", "starting_structure": "a calculated one from the Open Quantum Materials Database"}, "ground_state": {"method": "r²SCAN+rVV10", "program": "dft", "energy_above_hull_meV_per_atom": 0, "band_gap_eV": 0.25, "band_gap_with_spin_orbit_eV": 0.25, "magnetic_order": "antiferromagnetic", "kind_of_order_is_decided_in_this_method": false}, "notes_on_the_results": {"notes": ["With 1% less and more volume (steps of 0.01 in ln V), and the shape and atoms relaxed, in the same magnetic order, the pressure changes by +0.28 and −0.25 GPa, which is a bulk modulus of 26.3 GPa. Each 1% of volume changes a by 0.29%, b by 0.45% and c by 0.26%.", "The r²SCAN+rVV10 gap changes by −5 meV when squeezed and by +5 meV when stretched, so dE/d ln V is 0.47 eV and dE/dP is −17.8 meV per GPa.", "The least direct gap changes by −3 meV when squeezed and by +3 meV when stretched, so its dE/d ln V is 0.29 eV and its dE/dP is −11.1 meV per GPa.", "The integral of the spin density's size, which is 0.19 μB per atom, changes by −0.17% when squeezed and by +0.17% when stretched, so d ln m/d ln V is 0.17.", "A slope of under 1 eV in the volume is within the method's error, so even its sign is unsure.", "The remaining notes are on the crystal's structure and ground state.", "The magnetic order is undecided, since the lowest states are too close to rank with confidence.", "The gap depends on the order: in r²SCAN+rVV10 and on the same k-points, another state, with a net moment of 1.0 μB per formula unit, has a gap that is 0.15 eV narrower."]}, "run_times": {"this_property": ["r²SCAN+rVV10 relaxation in a fixed cell, 9 runs (24 atoms, 60 k-points, spin-polarised): from 38 s (1 step) to 2.0 min (3 steps) on 16 vCPUs, summing to 12 min.", "r²SCAN+rVV10 single point with band energies, 3 runs (24 atoms, 60 k-points, spin-polarised): from 2.0 min (bands at 100 k-points) to 2.6 min (bands at 85 k-points) on 16 vCPUs (Intel Xeon), summing to 6.9 min.", "Together these used 5.0 vCPU-hours."]}}